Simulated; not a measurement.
{"formula": "Rb4KNp3O12", "space_group": "I4/mmm", "property": "electric field gradients and quadrupole couplings", "method": {"name": "r²SCAN+U (U = 1 eV on Np)", "program": "dft", "known_error": "In our tests on 74 crystals, none a known magnet or with a U, 83 quadrupole couplings lay typically 10% from the measured ones, but small ones can be far off, and in four salts with nearly degenerate d orbitals Fe's Mössbauer splittings were mostly 1.6 to 3 times too large."}, "notes": ["The gradients are for atoms at rest. Vzz is the tensor's principal value of largest size. A coupling is the size of eQVzz/h, for the isotope's tabulated quadrupole moment Q (Stone, IAEA, INDC(NDS)-0833, 2021). A site's number counts its element's sites in the structure's order.", "Spin–orbit coupling is left out, which can move the gradients at and beside Np. In our tests it moved some heavy elements' by next to nothing, and Bi's in Bi₂Se₃ by over half.", "The gradients are those of the magnetic state, whose order, uneven filling of the orbitals or slight distortion can give a site a gradient or an asymmetry that the structure's symmetry forbids. Where it makes a site's atoms differ, the largest is given. An NQR line leaves out the hyperfine field of that order, which would split it.", "The remaining notes are on the crystal's structure and ground state.", "The ground state's moments on neptunium are the spins alone, without the orbital moments that spin–orbit coupling brings. The real moments on neptunium, and their order, may be quite different, or they may vanish.", "With spin–orbit coupling a gap in r²SCAN+U is usually too narrow, so it needn't be nearer the real one than the gap without.", "r²SCAN+U can choose the wrong magnetic order, or give one to a crystal that really has none.", "With a U, an order of the f orbitals can distort a crystal far more than it really does."], "caution": "The crystal's structure or ground state is in some doubt; see the notes after the results.", "values": {"sites": {"Rb": {"Vzz_1e21_V_per_m2": 3.56, "asymmetry": 0.01, "isotope": "87Rb", "quadrupole_coupling_size_MHz": 11.5, "highest_NQR_line_MHz": 5.75}, "K": {"Vzz_1e21_V_per_m2": 0.152, "asymmetry": 0.0, "Vzz_axis": "along c (towards a neighbouring O)", "isotope": "39K", "quadrupole_coupling_size_MHz": 0.221, "highest_NQR_line_MHz": 0.111}, "Np1": {"Vzz_1e21_V_per_m2": null}, "Np2": {"Vzz_1e21_V_per_m2": null}, "O1": {"Vzz_1e21_V_per_m2": 3.73, "asymmetry": 0.0, "isotope": "17O", "quadrupole_coupling_size_MHz": 2.31, "highest_NQR_line_MHz": 0.692}, "O2": {"Vzz_1e21_V_per_m2": 4.13, "asymmetry": 0.0, "isotope": "17O", "quadrupole_coupling_size_MHz": 2.56, "highest_NQR_line_MHz": 0.768}, "O3": {"Vzz_1e21_V_per_m2": 3.29, "asymmetry": 0.19, "isotope": "17O", "quadrupole_coupling_size_MHz": 2.04, "highest_NQR_line_MHz": 0.607}, "O4": {"Vzz_1e21_V_per_m2": 4.1, "asymmetry": 0.05, "isotope": "17O", "quadrupole_coupling_size_MHz": 2.54, "highest_NQR_line_MHz": 0.761}}}, "structure": {"cell": {"a": 8.781, "c": 8.761}, "sites": [["Rb", "8f", 0.25, 0.25, 0.25], ["K", "2a", 0, 0, 0], ["Np", "2b", 0, 0, 0.5], ["Np", "4c", 0, 0.5, 0], ["O", "4d", 0, 0.5, 0.25], ["O", "4e", 0, 0, 0.2894], ["O", "8i", 0.2902, 0, 0], ["O", "8j", 0.2581, 0.5, 0]], "relaxed_in": "r²SCAN+U (U = 1 eV on Np)", "starting_structure": "a calculated one from the Alexandria database"}, "ground_state": {"method": "r²SCAN+U", "program": "dft", "energy_above_hull_meV_per_atom": 0, "magnetic_order": "antiferromagnetic"}, "notes_on_the_results": {"notes": ["In 10²¹ V/m², Vzz comes out as +98.8 (asymmetry 0.00) at Np1 and +73.3 (asymmetry 0.24) at Np2. That isn't given as a value, since the f shell may be partly filled, and this calculation can't be relied on for which of its orbitals are filled.", "The remaining notes are on the crystal's structure and ground state.", "The crystal's relaxation began in space group Im-3m with 20 atoms in the primitive cell, and didn't keep that symmetry.", "The electrons with a U may settle in several states, and this is the lowest that a search found in this cell."]}, "run_times": {"this_property": ["r²SCAN+U single point with electric field gradients (20 atoms, 5×5×5 k-mesh, spin-polarised): 69 s on 16 vCPUs (Intel Xeon)."]}}